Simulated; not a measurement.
{"formula": "CdZn3Te4", "space_group": "P-43m", "property": "phonon-limited carrier mobility", "of": {"carriers": "electrons"}, "method": {"name": "Iterated Boltzmann equation with all phonons and electron–phonon matrix elements in PBEsol at the structure given, dipoles and quadrupoles included, on bands that our own script fitted to HSE06's, with spin–orbit coupling in the bands but not in the permittivities", "program": "ABINIT 10.8.3, and our DFT code for HSE06's bands", "known_error": "It leaves out defects, dopants and two-phonon scattering, and in our tests on ten mobilities it gave 0.7 to 3.2 times the measured value, and typically 1.7 times."}, "notes": ["The mobility is the ordered model's. Order can split the bands' edges, and scattering by disorder is left out, so the disordered alloy's may be several times lower.", "The permittivities are PBEsol's, with its gap widened by 1.04 eV, as much as HSE06 widens it between PBEsol's edges. 1/ε∞ − 1/ε₀, together with the polar phonons' energy, sets how strongly those of long wavelength scatter. The polar phonons that scatter most may lie below the highest. At shorter wavelengths the scattering keeps more of PBEsol's own screening.", "The remaining notes are on the crystal's structure and ground state.", "The gap in r²SCAN+rVV10 is typically 20 to 30% too narrow, by our tests.", "With spin–orbit coupling a gap in r²SCAN+rVV10 is usually too narrow, so it needn't be nearer the real one than the gap without."], "caution": "Some of these results are doubtful; see the notes after them.", "values": {"drift_mobility_300K_cm2_per_V_s": 1200, "weighted_mobility_300K_cm2_per_V_s": 50, "diffusion_coefficient_300K_cm2_per_s": 31, "momentum_relaxation_time_300K_fs": 89, "acoustic_branches_share_of_resistance_to_nearest_5_percent": 5, "conductivity_mass_300K_in_electron_masses": 0.13, "density_of_states_mass_of_all_valleys_300K_in_electron_masses": 0.12, "effective_density_of_states_300K_1e19_per_cm3": 0.1, "modelled_seebeck_coefficient_at_1e18_per_cm3_300K_microvolt_per_K": -210, "modelled_highest_power_factor_300K_microwatt_per_cm_K2": 8.6, "electronic_permittivity": 7.3, "static_permittivity": 10.0, "highest_phonon_energy_meV": 25}, "structure": {"cell": {"a": 6.192}, "sites": [["Cd", "1a", 0, 0, 0], ["Zn", "3c", 0, 0.5, 0.5], ["Te", "4e", 0.2598, 0.2598, 0.2598]], "relaxed_in": "r²SCAN+rVV10", "starting_structure": "an ordered model of a disordered alloy, made by putting other elements into a structure from the Materials Project or the Crystallography Open Database and relaxing it with the learned potential PET-OMat"}, "ground_state": {"method": "r²SCAN+rVV10", "program": "our DFT code", "energy_above_hull_meV_per_atom": 11, "magnetic_order": "none"}, "notes_on_the_results": {"notes": ["The electrons lie in one valley at Γ. The band's next minimum is 0.55 eV further from the gap, in one valley at R.", "The Seebeck coefficient and the power factor are from a model with these carriers alone, in which the conductivity is a power of the energy, fitted to the Boltzmann equation's solution. The power factor is the highest within the doping that the model covers, at about 2 × 10¹⁸ per cm³. The model leaves out scattering by dopants, screening by their carriers, and phonon drag. In our tests on 19 samples of seven crystals, within the doping that it covers, the model gave 0.3 to 1.4 times the measured Seebeck coefficients, and typically 0.8 times. It gave 1.2 to 6 times four measured power factors.", "With PBEsol's own bands (conductivity mass 0.078 mₑ) and electronic permittivity (9.0), the mobility would be about 2.7 times as high. With a third as many wavevectors for the carriers, the mobility is 5% higher.", "PBEsol's direct gap at the edge is only 0.70 eV, so it mixes the valence and conduction states too much, which tends to make the mobility too high."]}, "run_times": {"this_property": ["ABINIT, PBEsol search for band valleys with its ground state (8 atoms, bands with spin–orbit coupling): 42 min on 32 vCPUs (AMD EPYC).", "ABINIT, PBEsol DFPT electron–phonon coupling with its ground state and iterative Boltzmann mobilities (8 atoms, 3×3×3 q-mesh, k-meshes up to 84×84×84 near the band edge, bands with spin–orbit coupling): 5.0 h on 60 vCPUs (AMD EPYC)."]}}